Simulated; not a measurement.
{"material": "amorphous AlPO₄ on InGaAs₂", "family": "amorphous insulators on silicon, germanium and other cubic channels", "design": {"channel": "InGaAs2", "host": "P", "guest": "Al", "share": 0.5, "nitrogen": 0}, "what": "one periodic stack of amorphous AlPO₄ and InGaAs₂(001), with two interfaces", "formula": "Al26Ga24In24As40O116P26", "method": "A stack is periodic, with two abrupt interfaces on InGaAs₂(001), and has no native oxide, interlayer, hydrogen or fixed charge. Both of the channel's faces end in Ga and In. The insulator has just enough extra anions to take the electrons of the faces' cut bonds. The channel is an unstrained, ordered cell of eight atoms, and not a random alloy. The insulator was melted and quenched between the faces by the learned potential PET-MAD, with every mass set to 25 u, under restraints that keep the channel whole, its back bonds free of anions, the anions apart and the film unpolarised. Then r²SCAN relaxed it for up to about eight steps at one k-point, with the channel's inner planes held, and lined up the two sides by the potentials at their atoms. The insulator's edges are medians over 6 cells of the glass alone, which PET-MAD quenched and r²SCAN relaxed. They are from PBE0 with 1/ε∞ of exact exchange, in one snapshot of PET-MAD's zero-point and 300 K vibrations. The channel's edges are HSE06's at r²SCAN's lattice, with the valence edge raised as spin–orbit coupling raises r²SCAN's. The code is our DFT code, but for the channel's lattice and spin–orbit shift and the glass's ε∞, which are VASP's.", "check_against_measurements": {"summary": "This method failed its check, against internal photoemission from one group on 12 channels and photoemission from seven groups on silicon. Between channels, a change in the insulator's conduction edge over the channel's valence edge was 0.68 eV off (root mean square), where 0.5 was allowed and predicting no change gives 0.70. A change of insulator was 0.69 eV off for electrons, against 0.64, and 0.87 for holes, against 0.92. Without silica, both were about twice as far off as predicting no change. Against internal photoemission, the conduction edges of insulators other than silica lay 0.5 eV too low on silicon, on average, and 0.5 eV too high on germanium. Barriers for holes were 0.7 eV too high on average, and Al₂O₃'s and HfO₂'s on silicon 0.9 to 2.3 eV too high. Nine of the alloy channels weren't compared, SiGe among them. The channel's gap, which the barrier for electrons subtracts, is unchecked, as are the density, the permittivity and the bonds.", "properties": {}}, "caveats": ["The potential feels no long-range field, and it sets where the ions near the interface end up, and so the interface's dipole. Melting eight pairs again in r²SCAN moved their mean barriers by up to 0.7 eV, and the standard errors leave that out.", "A stack has a gap if r²SCAN gives it over 0.3 eV at its one k-point. The others are averaged in, and the mean is unsound if they are the majority.", "By our own rule, a cell is partly crystallised if its cations' strongest Bragg peak is over half a perfect crystal's. Glassy ones have 0.15 to 0.4 of it, and some lie between.", "The hybrid's gaps of these glasses can miss those of real films by about 2 eV either way. Silica's is 9.9 eV against a measured 8.9 (Afanas'ev and Stesmans, 2000)."], "against_photoemission": "This very pair wasn't compared. In the check's Al₂O₃ on InGaAs₂, the insulator's conduction edge over the channel's valence edge is 0.27 eV below one group's measured value, and the barrier for holes is 1.33 eV above what follows from that group's gap of the insulator. This design may miss by another amount.", "this_stack": {"electron_barrier_ev": 4.982, "hole_barrier_ev": 3.565, "r2scan_gap_at_one_k_point_ev": 0.014}, "mean_of_all_stacks": {"electron_barrier_ev": 4.843, "hole_barrier_ev": 3.701, "percent_with_a_gap": 60.0}, "partly_crystallised": false, "strongest_bragg_peak_of_the_cations": 0.229, "mean_atom_of_the_channel_faces": {"bonds_to_insulator_anions": 2.25, "bonds_to_insulator_cations": 0.375, "bonds_along_the_face": 0.0, "share_with_under_four_bonds": 0.0}, "largest_force_left_ev_angstrom": 0.069, "quench_ps": 13.8, "structure_from_learned_potential": {"lattice_angstrom": [[11.782, 0.0, 0.0], [0.0, 11.782, 0.0], [0.0, 0.0, 34.99]], "sites_fractional": [["Ga", 0.0617, 0.0015, 0.4265], ["In", 0.2268, 0.2387, 0.4158], ["Ga", 0.0042, 0.5044, 0.4273], ["In", 0.299, 0.7611, 0.427], ["Ga", 0.4925, 0.0406, 0.4177], ["In", 0.7675, 0.242, 0.425], ["Ga", 0.4829, 0.5018, 0.4083], ["In", 0.7052, 0.7422, 0.4256], ["As", 0.0911, 0.369, 0.3783], ["As", 0.3826, 0.1466, 0.373], ["As", 0.1322, 0.8595, 0.383], ["As", 0.3762, 0.6331, 0.3698], ["As", 0.6135, 0.3626, 0.38], ["As", 0.8983, 0.1135, 0.3823], ["As", 0.5901, 0.8738, 0.3795], ["As", 0.8756, 0.6297, 0.3873], ["Ga", 0.9876, 0.241, 0.336], ["In", 0.2508, 0.9974, 0.3381], ["Ga", 0.998, 0.7434, 0.3402], ["In", 0.2361, 0.4903, 0.3374], ["Ga", 0.5073, 0.2583, 0.3332], ["In", 0.7476, 0.9962, 0.3412], ["Ga", 0.4989, 0.7519, 0.333], ["In", 0.7495, 0.4976, 0.3406], ["As", 0.1151, 0.125, 0.2946], ["As", 0.385, 0.375, 0.2946], ["As", 0.1151, 0.625, 0.2946], ["As", 0.385, 0.875, 0.2946], ["As", 0.6151, 0.125, 0.2946], ["As", 0.885, 0.375, 0.2946], ["As", 0.6151, 0.625, 0.2946], ["As", 0.885, 0.875, 0.2946], ["Ga", 0.0, 0.0, 0.2525], ["In", 0.25, 0.25, 0.2525], ["Ga", 0.0, 0.5, 0.2525], ["In", 0.25, 0.75, 0.2525], ["Ga", 0.5, 0.0, 0.2525], ["In", 0.75, 0.25, 0.2525], ["Ga", 0.5, 0.5, 0.2525], ["In", 0.75, 0.75, 0.2525], ["As", 0.1151, 0.375, 0.2104], ["As", 0.385, 0.125, 0.2104], ["As", 0.1151, 0.875, 0.2104], ["As", 0.385, 0.625, 0.2104], ["As", 0.6151, 0.375, 0.2104], ["As", 0.885, 0.125, 0.2104], ["As", 0.6151, 0.875, 0.2104], ["As", 0.885, 0.625, 0.2104], ["Ga", 0.0, 0.25, 0.1684], ["In", 0.25, 0.0, 0.1684], ["Ga", 0.0, 0.75, 0.1684], ["In", 0.25, 0.5, 0.1684], ["Ga", 0.5, 0.25, 0.1684], ["In", 0.75, 0.0, 0.1684], ["Ga", 0.5, 0.75, 0.1684], ["In", 0.75, 0.5, 0.1684], ["As", 0.1151, 0.125, 0.1263], ["As", 0.385, 0.375, 0.1263], ["As", 0.1151, 0.625, 0.1263], ["As", 0.385, 0.875, 0.1263], ["As", 0.6151, 0.125, 0.1263], ["As", 0.885, 0.375, 0.1263], ["As", 0.6151, 0.625, 0.1263], ["As", 0.885, 0.875, 0.1263], ["Ga", 0.0036, 0.0006, 0.0842], ["In", 0.243, 0.2572, 0.0825], ["Ga", 0.0073, 0.4999, 0.0847], ["In", 0.2607, 0.7369, 0.0832], ["Ga", 0.5002, 0.0075, 0.0842], ["In", 0.7584, 0.2382, 0.0843], ["Ga", 0.496, 0.5017, 0.0865], ["In", 0.7522, 0.7502, 0.0837], ["As", 0.1247, 0.3962, 0.0389], ["As", 0.3982, 0.1488, 0.0435], ["As", 0.1301, 0.8767, 0.0441], ["As", 0.3884, 0.6064, 0.0389], ["As", 0.6176, 0.3756, 0.0496], ["As", 0.8954, 0.1237, 0.0392], ["As", 0.6176, 0.8823, 0.0433], ["As", 0.8998, 0.6292, 0.0436], ["Ga", 0.9795, 0.2926, 0.0031], ["In", 0.2761, 0.0043, 0.0085], ["Ga", 0.0029, 0.7711, 0.0033], ["In", 0.2862, 0.4716, 0.9817], ["Ga", 0.5061, 0.2912, 0.9987], ["In", 0.773, 0.9779, 0.0002], ["Ga", 0.534, 0.724, 0.0076], ["In", 0.7528, 0.4973, 0.0113], ["P", 0.786, 0.0596, 0.6033], ["O", 0.1459, 0.945, 0.7937], ["Al", 0.9276, 0.1702, 0.6708], ["O", 0.49, 0.9185, 0.7067], ["P", 0.4848, 0.4486, 0.8601], ["O", 0.1078, 0.3132, 0.5411], ["O", 0.6355, 0.0942, 0.4377], ["P", 0.1168, 0.0382, 0.5505], ["O", 0.1079, 0.3986, 0.7341], ["O", 0.4446, 0.1619, 0.7022], ["O", 0.3051, 0.6357, 0.5431], ["O", 0.8777, 0.4261, 0.9041], ["Al", 0.1784, 0.2945, 0.76], ["P", 0.246, 0.1407, 0.8776], ["O", 0.4303, 0.1244, 0.5927], ["O", 0.5292, 0.5476, 0.8362], ["O", 0.7243, 0.7186, 0.4822], ["Al", 0.5703, 0.1959, 0.5979], ["Al", 0.9417, 0.0943, 0.4924], ["P", 0.2508, 0.5102, 0.4546], ["P", 0.7825, 0.2818, 0.5642], ["O", 0.7363, 0.2295, 0.9262], ["O", 0.3098, 0.2847, 0.7359], ["P", 0.3263, 0.285, 0.8239], ["Al", 0.0895, 0.0754, 0.8076], ["Al", 0.4666, 0.6517, 0.4812], ["O", 0.2436, 0.5419, 0.6065], ["O", 0.4299, 0.466, 0.6369], ["Al", 0.7006, 0.6183, 0.9416], ["O", 0.202, 0.0654, 0.4347], ["O", 0.1241, 0.9495, 0.7236], ["Al", 0.5361, 0.4683, 0.9261], ["Al", 0.9078, 0.8822, 0.8501], ["O", 0.8092, 0.1468, 0.5685], ["Al", 0.4881, 0.012, 0.8787], ["O", 0.3921, 0.9621, 0.9668], ["O", 0.1182, 0.9239, 0.6535], ["O", 0.1906, 0.1471, 0.9181], ["Al", 0.9567, 0.3817, 0.6254], ["P", 0.0749, 0.683, 0.8451], ["O", 0.3661, 0.1529, 0.5227], ["Al", 0.9088, 0.7872, 0.9343], ["O", 0.8968, 0.6928, 0.5818], ["O", 0.2343, 0.7928, 0.7553], ["O", 0.7585, 0.3911, 0.4507], ["O", 0.2793, 0.814, 0.934], ["O", 0.3162, 0.9901, 0.7532], ["O", 0.3369, 0.437, 0.4311], ["O", 0.6229, 0.7765, 0.843], ["O", 0.6266, 0.4889, 0.6634], ["P", 0.5299, 0.4078, 0.6566], ["O", 0.8368, 0.6563, 0.9261], ["P", 0.166, 0.2117, 0.957], ["P", 0.3814, 0.2747, 0.6995], ["P", 0.1461, 0.0119, 0.683], ["O", 0.0649, 0.1108, 0.6823], ["Al", 0.2766, 0.1031, 0.4836], ["P", 0.1567, 0.2744, 0.579], ["O", 0.8457, 0.035, 0.7672], ["O", 0.788, 0.0852, 0.4847], ["P", 0.7064, 0.0052, 0.4635], ["O", 0.3602, 0.1731, 0.8099], ["O", 0.0482, 0.2657, 0.9549], ["O", 0.4307, 0.3666, 0.8303], ["P", 0.7517, 0.0633, 0.7306], ["O", 0.2227, 0.2427, 0.4742], ["O", 0.1424, 0.6459, 0.8102], ["Al", 0.3957, 0.0253, 0.7102], ["O", 0.9971, 0.0723, 0.5393], ["O", 0.5629, 0.6164, 0.5166], ["O", 0.3469, 0.0634, 0.8799], ["P", 0.6488, 0.1391, 0.9362], ["O", 0.6352, 0.7302, 0.6988], ["O", 0.4361, 0.9625, 0.5408], ["O", 0.9924, 0.2223, 0.4752], ["Al", 0.8306, 0.4255, 0.4918], ["O", 0.2657, 0.5423, 0.7436], ["O", 0.8516, 0.3624, 0.9848], ["O", 0.7692, 0.5996, 0.8534], ["O", 0.1508, 0.0997, 0.8529], ["O", 0.7927, 0.9346, 0.5899], ["O", 0.7015, 0.7251, 0.5518], ["O", 0.7657, 0.9198, 0.4383], ["O", 0.5572, 0.9736, 0.8353], ["P", 0.8234, 0.0535, 0.8097], ["Al", 0.2866, 0.4209, 0.6345], ["O", 0.0484, 0.749, 0.9514], ["P", 0.4, 0.8555, 0.9415], ["O", 0.5539, 0.2928, 0.6378], ["O", 0.8757, 0.8449, 0.9805], ["O", 0.4069, 0.4848, 0.893], ["Al", 0.1812, 0.6557, 0.7616], ["O", 0.9837, 0.529, 0.6186], ["Al", 0.471, 0.9245, 0.4942], ["O", 0.2617, 0.2944, 0.9643], ["O", 0.4776, 0.3695, 0.6989], ["O", 0.8812, 0.082, 0.6317], ["O", 0.4651, 0.8866, 0.9049], ["Al", 0.7958, 0.362, 0.9366], ["O", 0.9459, 0.0193, 0.827], ["O", 0.2524, 0.7542, 0.6004], ["P", 0.6909, 0.6476, 0.5169], ["O", 0.4278, 0.7957, 0.4727], ["O", 0.2815, 0.2659, 0.8686], ["O", 0.4676, 0.7621, 0.9617], ["O", 0.1907, 0.0192, 0.5155], ["O", 0.1691, 0.1376, 0.5764], ["O", 0.6843, 0.4642, 0.95], ["O", 0.6178, 0.8586, 0.7763], ["O", 0.4056, 0.0221, 0.462], ["Al", 0.6126, 0.8626, 0.7225], ["O", 0.8145, 0.3079, 0.523], ["O", 0.6525, 0.1131, 0.7493], ["O", 0.0979, 0.6384, 0.5682], ["O", 0.5717, 0.1123, 0.9022], ["O", 0.7368, 0.943, 0.7143], ["Al", 0.1776, 0.7049, 0.927], ["O", 0.858, 0.3511, 0.5898], ["O", 0.767, 0.1486, 0.8275], ["O", 0.2149, 0.5793, 0.9466], ["O", 0.1571, 0.1154, 0.9858], ["O", 0.1941, 0.4478, 0.4862], ["O", 0.9937, 0.7789, 0.8315], ["O", 0.4601, 0.4135, 0.9677], ["P", 0.6098, 0.6904, 0.657], ["P", 0.4482, 0.0929, 0.5501], ["P", 0.2107, 0.9192, 0.7569], ["O", 0.1575, 0.5698, 0.4297], ["O", 0.2673, 0.3258, 0.5916], ["O", 0.0978, 0.1813, 0.7759], ["O", 0.1517, 0.727, 0.8773], ["Al", 0.1391, 0.8394, 0.6139], ["Al", 0.6318, 0.6339, 0.8589], ["O", 0.9235, 0.3128, 0.6662], ["O", 0.5908, 0.6146, 0.9087], ["O", 0.3089, 0.2912, 0.6643], ["O", 0.5711, 0.131, 0.5456], ["P", 0.6301, 0.8803, 0.8181], ["O", 0.7138, 0.7336, 0.6332], ["O", 0.2705, 0.0395, 0.6814], ["O", 0.6609, 0.3012, 0.5748], ["O", 0.9848, 0.9745, 0.4679], ["O", 0.6691, 0.0915, 0.6179], ["O", 0.545, 0.607, 0.4405], ["P", 0.0032, 0.6441, 0.6003], ["O", 0.6187, 0.9459, 0.4888], ["O", 0.7657, 0.5408, 0.5179], ["O", 0.6646, 0.654, 0.9887], ["O", 0.087, 0.6088, 0.7241], ["O", 0.3225, 0.6137, 0.4682], ["O", 0.5765, 0.1823, 0.9702], ["O", 0.8307, 0.1318, 0.7062], ["O", 0.1146, 0.9346, 0.5761], ["O", 0.7677, 0.9255, 0.8249], ["O", 0.2003, 0.4836, 0.6753], ["P", 0.1656, 0.5037, 0.7162], ["Al", 0.7779, 0.7807, 0.5899], ["P", 0.2388, 0.6393, 0.5787], ["O", 0.0719, 0.2959, 0.6108], ["O", 0.0062, 0.5865, 0.8625], ["Al", 0.0965, 0.3218, 0.4908], ["O", 0.7075, 0.0291, 0.9486], ["O", 0.0427, 0.7335, 0.6289], ["O", 0.9756, 0.4472, 0.4754], ["Al", 0.8743, 0.5551, 0.8829], ["O", 0.58, 0.3894, 0.8833], ["O", 0.2338, 0.352, 0.8048], ["O", 0.8937, 0.8785, 0.8975]]}, "structure_after_r2scan": {"lattice_angstrom": [[11.782, 0.0, 0.0], [0.0, 11.782, 0.0], [0.0, 0.0, 34.99]], "sites_fractional": [["Ga", 0.0625, 0.9961, 0.425], ["In", 0.2278, 0.2347, 0.4166], ["Ga", 0.0075, 0.5063, 0.4287], ["In", 0.3009, 0.7643, 0.4276], ["Ga", 0.4879, 0.0368, 0.4183], ["In", 0.8269, 0.2359, 0.4358], ["Ga", 0.4818, 0.502, 0.4061], ["In", 0.7059, 0.7388, 0.4244], ["As", 0.0911, 0.3669, 0.3795], ["As", 0.3833, 0.1466, 0.3734], ["As", 0.1346, 0.8549, 0.3817], ["As", 0.3696, 0.6356, 0.369], ["As", 0.6165, 0.3638, 0.3822], ["As", 0.9019, 0.1081, 0.3808], ["As", 0.5868, 0.8713, 0.3792], ["As", 0.8783, 0.6292, 0.3878], ["Ga", 0.9891, 0.2409, 0.336], ["In", 0.2515, 0.998, 0.3382], ["Ga", 0.997, 0.742, 0.34], ["In", 0.2342, 0.4872, 0.3377], ["Ga", 0.511, 0.2599, 0.3346], ["In", 0.7436, 0.9941, 0.3416], ["Ga", 0.4977, 0.7502, 0.333], ["In", 0.7502, 0.4963, 0.3416], ["As", 0.1151, 0.125, 0.2946], ["As", 0.385, 0.375, 0.2946], ["As", 0.1151, 0.625, 0.2946], ["As", 0.385, 0.875, 0.2946], ["As", 0.6151, 0.125, 0.2946], ["As", 0.885, 0.375, 0.2946], ["As", 0.6151, 0.625, 0.2946], ["As", 0.885, 0.875, 0.2946], ["Ga", 0.0, 0.0, 0.2525], ["In", 0.25, 0.25, 0.2525], ["Ga", 0.0, 0.5, 0.2525], ["In", 0.25, 0.75, 0.2525], ["Ga", 0.5, 0.0, 0.2525], ["In", 0.75, 0.25, 0.2525], ["Ga", 0.5, 0.5, 0.2525], ["In", 0.75, 0.75, 0.2525], ["As", 0.1151, 0.375, 0.2104], ["As", 0.385, 0.125, 0.2104], ["As", 0.1151, 0.875, 0.2104], ["As", 0.385, 0.625, 0.2104], ["As", 0.6151, 0.375, 0.2104], ["As", 0.885, 0.125, 0.2104], ["As", 0.6151, 0.875, 0.2104], ["As", 0.885, 0.625, 0.2104], ["Ga", 0.0, 0.25, 0.1684], ["In", 0.25, 0.0, 0.1684], ["Ga", 0.0, 0.75, 0.1684], ["In", 0.25, 0.5, 0.1684], ["Ga", 0.5, 0.25, 0.1684], ["In", 0.75, 0.0, 0.1684], ["Ga", 0.5, 0.75, 0.1684], ["In", 0.75, 0.5, 0.1684], ["As", 0.1151, 0.125, 0.1263], ["As", 0.385, 0.375, 0.1263], ["As", 0.1151, 0.625, 0.1263], ["As", 0.385, 0.875, 0.1263], ["As", 0.6151, 0.125, 0.1263], ["As", 0.885, 0.375, 0.1263], ["As", 0.6151, 0.625, 0.1263], ["As", 0.885, 0.875, 0.1263], ["Ga", 0.0034, 0.9998, 0.0835], ["In", 0.2431, 0.2561, 0.0824], ["Ga", 0.0068, 0.4998, 0.0838], ["In", 0.2601, 0.7362, 0.0827], ["Ga", 0.5005, 0.0058, 0.0841], ["In", 0.758, 0.2379, 0.0839], ["Ga", 0.4957, 0.5013, 0.0857], ["In", 0.7515, 0.75, 0.0834], ["As", 0.1209, 0.3907, 0.0377], ["As", 0.3969, 0.145, 0.043], ["As", 0.1257, 0.8726, 0.0428], ["As", 0.3833, 0.6021, 0.0379], ["As", 0.6135, 0.3709, 0.0485], ["As", 0.8917, 0.1202, 0.038], ["As", 0.6137, 0.8782, 0.0423], ["As", 0.8961, 0.6268, 0.0423], ["Ga", 0.9729, 0.2868, 0.0016], ["In", 0.2728, 0.0004, 0.008], ["Ga", 0.9965, 0.7684, 0.0012], ["In", 0.2773, 0.4644, 0.9802], ["Ga", 0.4994, 0.2863, 0.9976], ["In", 0.7672, 0.974, 0.9989], ["Ga", 0.5287, 0.7198, 0.0065], ["In", 0.7487, 0.4932, 0.0103], ["P", 0.7624, 0.0513, 0.6028], ["O", 0.1458, 0.9328, 0.7947], ["Al", 0.9111, 0.149, 0.6689], ["O", 0.4762, 0.9149, 0.7014], ["P", 0.4709, 0.4417, 0.8597], ["O", 0.0987, 0.3133, 0.541], ["O", 0.633, 0.0843, 0.4349], ["P", 0.1092, 0.0412, 0.5536], ["O", 0.0855, 0.3871, 0.7354], ["O", 0.4324, 0.1635, 0.6995], ["O", 0.243, 0.612, 0.5374], ["O", 0.8638, 0.4171, 0.901], ["Al", 0.1597, 0.2822, 0.7599], ["P", 0.2332, 0.1294, 0.8767], ["O", 0.4282, 0.1343, 0.5937], ["O", 0.5194, 0.5375, 0.8353], ["O", 0.7186, 0.7112, 0.4818], ["Al", 0.5658, 0.2134, 0.5974], ["Al", 0.9424, 0.0852, 0.4923], ["P", 0.2537, 0.5101, 0.454], ["P", 0.7916, 0.2671, 0.5645], ["O", 0.7275, 0.2218, 0.9251], ["O", 0.2878, 0.2775, 0.7327], ["P", 0.3117, 0.277, 0.823], ["Al", 0.0789, 0.0605, 0.807], ["Al", 0.473, 0.6523, 0.4776], ["O", 0.1991, 0.5339, 0.6047], ["O", 0.3857, 0.4804, 0.638], ["Al", 0.6924, 0.6102, 0.9403], ["O", 0.2018, 0.0591, 0.436], ["O", 0.1164, 0.9422, 0.7254], ["Al", 0.5267, 0.461, 0.9253], ["Al", 0.8939, 0.8648, 0.8468], ["O", 0.7903, 0.1283, 0.5653], ["Al", 0.4779, 0.0041, 0.8775], ["O", 0.3822, 0.9565, 0.9645], ["O", 0.1303, 0.8997, 0.657], ["O", 0.1817, 0.1353, 0.9175], ["Al", 0.9592, 0.3708, 0.6261], ["P", 0.0652, 0.6717, 0.8436], ["O", 0.3548, 0.1569, 0.5237], ["Al", 0.8997, 0.7797, 0.9325], ["O", 0.8543, 0.6863, 0.5912], ["O", 0.2264, 0.7805, 0.7536], ["O", 0.7691, 0.3885, 0.45], ["O", 0.272, 0.8059, 0.9316], ["O", 0.313, 0.9766, 0.7523], ["O", 0.3376, 0.4376, 0.4294], ["O", 0.6051, 0.7656, 0.8405], ["O", 0.5787, 0.5219, 0.6637], ["P", 0.4866, 0.423, 0.6554], ["O", 0.829, 0.6472, 0.9248], ["P", 0.1585, 0.2042, 0.9561], ["P", 0.3598, 0.27, 0.697], ["P", 0.1372, 0.9979, 0.6842], ["O", 0.0447, 0.0845, 0.6793], ["Al", 0.2694, 0.0983, 0.4851], ["P", 0.1626, 0.2812, 0.5769], ["O", 0.8296, 0.0128, 0.7626], ["O", 0.7907, 0.0876, 0.4798], ["P", 0.7047, 0.0026, 0.4611], ["O", 0.3515, 0.1691, 0.8074], ["O", 0.0403, 0.2567, 0.9534], ["O", 0.4104, 0.3648, 0.8297], ["P", 0.7349, 0.0386, 0.7272], ["O", 0.2074, 0.2348, 0.475], ["O", 0.1364, 0.6339, 0.8095], ["Al", 0.3861, 0.0238, 0.7093], ["O", 0.9924, 0.0773, 0.5394], ["O", 0.5592, 0.5989, 0.5132], ["O", 0.3359, 0.0542, 0.8772], ["P", 0.6388, 0.132, 0.9347], ["O", 0.5981, 0.7092, 0.7013], ["O", 0.4497, 0.978, 0.542], ["O", 0.9791, 0.22, 0.4733], ["Al", 0.8285, 0.4261, 0.4937], ["O", 0.2475, 0.53, 0.7409], ["O", 0.8463, 0.359, 0.9829], ["O", 0.7605, 0.5983, 0.8519], ["O", 0.1365, 0.0887, 0.8523], ["O", 0.751, 0.9247, 0.5918], ["O", 0.6798, 0.7226, 0.5504], ["O", 0.7666, 0.9132, 0.4384], ["O", 0.5442, 0.965, 0.8334], ["P", 0.8115, 0.0356, 0.8054], ["Al", 0.2443, 0.4138, 0.6325], ["O", 0.0399, 0.7443, 0.9495], ["P", 0.3915, 0.8485, 0.9401], ["O", 0.5361, 0.3263, 0.6331], ["O", 0.8688, 0.8411, 0.9784], ["O", 0.3957, 0.4815, 0.8926], ["Al", 0.1687, 0.6453, 0.7608], ["O", 0.9493, 0.5215, 0.623], ["Al", 0.4761, 0.929, 0.4959], ["O", 0.2537, 0.2882, 0.9613], ["O", 0.4526, 0.3745, 0.6967], ["O", 0.8645, 0.0658, 0.6288], ["O", 0.4571, 0.8786, 0.9034], ["Al", 0.7869, 0.3548, 0.9353], ["O", 0.9335, 0.0003, 0.8223], ["O", 0.2167, 0.7425, 0.5935], ["P", 0.6834, 0.6413, 0.5164], ["O", 0.434, 0.7977, 0.4745], ["O", 0.2666, 0.2551, 0.867], ["O", 0.4591, 0.7563, 0.9609], ["O", 0.1869, 0.0171, 0.5199], ["O", 0.1572, 0.1442, 0.579], ["O", 0.675, 0.4564, 0.9486], ["O", 0.5967, 0.8479, 0.7743], ["O", 0.4041, 0.0228, 0.4639], ["Al", 0.5899, 0.8523, 0.7215], ["O", 0.806, 0.3027, 0.5229], ["O", 0.6317, 0.0833, 0.745], ["O", 0.0472, 0.6297, 0.5691], ["O", 0.5642, 0.1035, 0.9002], ["O", 0.7215, 0.9182, 0.7103], ["Al", 0.1685, 0.6988, 0.9256], ["O", 0.8949, 0.3089, 0.5857], ["O", 0.7573, 0.1344, 0.8213], ["O", 0.2047, 0.5733, 0.9456], ["O", 0.1523, 0.1107, 0.9858], ["O", 0.1957, 0.4414, 0.4837], ["O", 0.9838, 0.7651, 0.8282], ["O", 0.452, 0.4088, 0.9669], ["P", 0.5679, 0.664, 0.6612], ["P", 0.4448, 0.1091, 0.5508], ["P", 0.2067, 0.9074, 0.7573], ["O", 0.1595, 0.5725, 0.4301], ["O", 0.2788, 0.3267, 0.5843], ["O", 0.0853, 0.1636, 0.7739], ["O", 0.1394, 0.7185, 0.8759], ["Al", 0.1176, 0.8308, 0.6141], ["Al", 0.6214, 0.6251, 0.8577], ["O", 0.9193, 0.2911, 0.6636], ["O", 0.5824, 0.6059, 0.9074], ["O", 0.2926, 0.2867, 0.6607], ["O", 0.5599, 0.168, 0.5451], ["P", 0.6132, 0.8695, 0.8162], ["O", 0.6543, 0.7091, 0.6316], ["O", 0.2556, 0.0454, 0.6837], ["O", 0.6837, 0.3063, 0.5831], ["O", 0.9889, 0.9694, 0.4675], ["O", 0.6533, 0.1006, 0.6186], ["O", 0.547, 0.6131, 0.4358], ["P", 0.9664, 0.6379, 0.605], ["O", 0.6237, 0.9491, 0.49], ["O", 0.7651, 0.5397, 0.5198], ["O", 0.6579, 0.6481, 0.9872], ["O", 0.0655, 0.5986, 0.7261], ["O", 0.3284, 0.6115, 0.4679], ["O", 0.5635, 0.1771, 0.9675], ["O", 0.8077, 0.113, 0.7023], ["O", 0.0981, 0.9419, 0.5807], ["O", 0.7531, 0.9101, 0.8213], ["O", 0.1647, 0.4712, 0.675], ["P", 0.1404, 0.4924, 0.7168], ["Al", 0.7343, 0.772, 0.5931], ["P", 0.1903, 0.6256, 0.5749], ["O", 0.101, 0.3275, 0.6136], ["O", 0.9964, 0.5746, 0.8603], ["Al", 0.0899, 0.3247, 0.4904], ["O", 0.6969, 0.0222, 0.9477], ["O", 0.0181, 0.7283, 0.631], ["O", 0.9768, 0.4431, 0.4771], ["Al", 0.8638, 0.5474, 0.8811], ["O", 0.5641, 0.3781, 0.8823], ["O", 0.2166, 0.3403, 0.8036], ["O", 0.8812, 0.8653, 0.8941]]}, "definitions": "The barrier for holes is the channel's valence edge less the insulator's, and that for electrons is the insulator's conduction edge less the channel's. By our own rule, the glass's valence edge passes over one filled level for every 20 anions, which in oxides usually puts it 0.2 to 0.7 eV under the highest, and with nitrogen can put it further. Its conduction edge passes over up to as many empty levels that are spread over fewer than ten atoms.", "run_times": ["r²SCAN and HSE06 on the channel's crystal in our DFT code (8 atoms): 279 s on 16 vCPUs (AMD EPYC).", "melt, quench and vibrations of the glass with PET-MAD, 6 runs (114 atoms): 1,860 to 2,666 s each on 4 vCPUs (AMD EPYC, Intel Xeon).", "r²SCAN relaxation of the glass in our DFT code, 6 runs (114 atoms): 264 to 468 s each on 16 vCPUs (AMD EPYC, Intel Xeon).", "levels of the glass in our DFT code, once with HSE06 and twice with dielectric-dependent PBE0, 6 runs (114 atoms): 201 to 422 s each on 16 vCPUs (AMD EPYC).", "melt and quench of the insulator on the channel with PET-MAD, 10 runs (256 atoms): 673 to 1,844 s each on 16 vCPUs (AMD EPYC, Intel Xeon).", "r²SCAN relaxation of the stack in our DFT code, 10 runs (256 atoms): 275 to 717 s each on 16 vCPUs (AMD EPYC, Intel Xeon)."]}